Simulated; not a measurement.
{"formula": "TiN", "space_group": "Fm-3m", "property": "the optical frequencies, with the atoms that move in each", "method": {"name": "lattice dynamics at Γ, starting from the crystal as relaxed in r²SCAN", "program": "our DFT code", "run_in": "r²SCAN", "as_run": ["Our DFT code calculated the vibrations at Γ by perturbation theory in r²SCAN, for the relaxed crystal."], "in_general": "The harmonic frequencies at the zone centre of the primitive cell are calculated in the ground state's own method and magnetic order, for a metal or an insulator. They leave out the longitudinal shift, anharmonicity and the rest of the zone, so they can't show that a crystal is stable. Against 15 or more crystals' measurements, r²SCAN's and HSE06's highest frequency was typically 2 or 3% off, more if soft. Our DFT code gives the force constants, or VASP the forces on displaced atoms, from which our own scripts take them. The scripts impose the crystal's symmetry and the acoustic sum rule, and find the modes."}, "notes": ["Our DFT code calculated the vibrations at Γ by perturbation theory in r²SCAN, for the relaxed crystal."], "structure": {"cell": {"a": 4.232}, "sites": [["Ti", "4a", 0, 0, 0], ["N", "4b", 0.5, 0.5, 0.5]], "relaxed_in": "r²SCAN", "starting_structure": "a measured one from the Crystallography Open Database"}, "values": {"lowest_optical_vibration_at_Γ_in_cm⁻¹": 523, "highest_vibration_at_Γ_without_the_longitudinal_shift_in_cm⁻¹": 523}, "notes_on_the_results": {"notes": ["Optical vibrations at Γ in cm⁻¹: 523 (×3). Its kinetic energy is 77% N and 23% Ti.", "Each element's frequency in cm⁻¹, if one of its atoms moved in every primitive cell, all in step, with the other atoms held, as a root mean square over sites and directions: Ti 249 and N 460. That leaves out the forces between an atom and its own copies, the nearest 3.0 Å away, so an atom that moved alone could be far faster. The root mean square of all the frequencies at Γ, with the three acoustic ones as zero, is 370 cm⁻¹."]}, "run_times": {"this_calculation": ["Our DFT code, r²SCAN DFPT Γ-point phonons with their ground state (2 atoms, 22×22×22 k-mesh): 43 s on 16 vCPUs (Intel Xeon)."]}}